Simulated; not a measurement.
{"formula": "Ta6Mo5Ni", "space_group": "Immm", "property": "magnetic ground state among collinear orders", "method": {"name": "r²SCAN", "program": "dft", "known_error": "On metals of V to Ni other than oxides and halides in our tests, it told rightly whether a magnet has a net moment or is an antiferromagnet in 82 of 96, made strong magnets' net moments 14% too large on average, and gave moments to 13 of 22 that have no magnetic order. Its competing phases and elements may have used any of our builds. Put on one zero, their energies agreed within 0.13 meV per atom in nine of ten, but about one magnetic run in fifty ended in another state."}, "notes": ["The moments are spins alone, and a site's is that within a sphere whose radius is about 0.4 of its atom's shortest bond.", "The values with spin–orbit coupling rest on a further run, with no atom moved and the spins started along c. All the others leave it out.", "Plain r²SCAN's moments in the antiferromagnetic metals that we tested were about right where the measured ones are large, but 1 to 2 μB too high where those are about 2 μB or less. Plain r²SCAN also gives moments, small or large, to many metals that have no magnetic order."], "structure": {"cell": {"a": 4.513, "b": 6.39, "c": 13.561}, "sites": [["Ta", "4g", 0, 0.2471, 0], ["Ta", "8l", 0, 0.2513, 0.3331], ["Mo", "2b", 0, 0.5, 0.5], ["Mo", "4i", 0, 0, 0.1671], ["Mo", "4j", 0.5, 0, 0.3378], ["Ni", "2c", 0.5, 0.5, 0]], "relaxed_in": "r²SCAN", "starting_structure": "a calculated one from the Alexandria database"}, "values": {"magnetic_order": "antiferromagnetic", "kind_of_order_is_decided_in_this_method": false, "net_moment_μB_per_formula_unit": 0.0, "site_moments_μB": {"Ni": [0.26, -0.26]}, "with_spin_orbit": {"sizes_of_spin_moments_μB": {"Ni": 0.23}}, "without_it_on_the_same_k_points": {"sizes_of_spin_moments_μB": {"Ni": 0.29}}}, "ground_state": {"method": "r²SCAN", "program": "dft", "energy_above_hull_meV_per_atom": 35}, "notes_on_the_results": {"notes": ["The magnetic order is undecided, since the lowest states are too close to rank with confidence. The values are for one of them. Spins are parallel out to 4.51 Å, and opposed in all of the Ni–Ni pairs at 6.39 Å and in 2/3 at 7.83 Å. The spins form alternating (011) layers, 5.8 Å apart. Only some starts reach its moments, and DFT often gives such a metal moments that the real one lacks, so this one's may not be real.", "This is the lowest state found from seven collinear starts. With the two compared states relaxed and with the full k-points, this state lies 1.1 meV per Ni below the state without moments."]}}